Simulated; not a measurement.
{"formula": "Mg2HfZn6", "space_group": "Immm", "property": "relaxed structure and formation energy", "method": {"name": "r²SCAN", "program": "dft", "known_error": "On alloys and other crystals with few anions or none in our tests, it missed measured formation enthalpies by 0.05 eV per atom and volumes by 1.5% on average. Its competing phases and elements may have used any of our builds. Put on one zero, their energies agreed within 0.13 meV per atom in nine of ten, but about one magnetic run in fifty ended in another state."}, "notes": ["A learned potential took the relaxation's first steps, and DFT finished it. No distortion of lower symmetry was looked for, except any that an order of spins or orbitals brings, so the crystal may be unstable against one.", "The values with spin–orbit coupling rest on a further run, with no atom moved. All the others leave it out.", "The hull is built from a list of measured and predicted phases of these elements, in the same method. Most of those were relaxed by a learned potential and then loosely by DFT, which in a few left the potential's cell as it was.", "In our tests the cohesive energies of 22 transition metals missed by 0.4 eV per atom on average, and a compound carries its elements' errors in proportion.", "The states at the Fermi level are averaged over about 0.1 eV.", "A label such as Zn1 counts that element's sites, in the structure's order.", "The formation energy is relative to hcp Mg, hcp Hf and hcp Zn.", "Our list of phases has no other structure of this formula, so none was compared."], "caution": "Some of these results are doubtful; see the notes after them.", "structure": {"cell": {"a": 2.949, "b": 7.517, "c": 13.326}, "sites": [["Mg", "4i", 0, 0, 0.3542], ["Hf", "2b", 0, 0.5, 0.5], ["Zn", "4g", 0, 0.3269, 0], ["Zn", "8l", 0, 0.1732, 0.1721]], "relaxed_in": "r²SCAN", "before_relaxation": {"source": "a calculated one from the Alexandria database", "space_group": "Immm", "cell": {"a": 2.917, "b": 7.669, "c": 13.649}, "sites": [["Mg", "4i", 0, 0, 0.3519], ["Hf", "2b", 0, 0.5, 0.5], ["Zn", "4g", 0, 0.3276, 0], ["Zn", "8l", 0, 0.1726, 0.1712]]}}, "values": {"formation_energy_eV_per_atom": -0.101, "energy_above_hull_meV_per_atom": 113, "cohesive_energy_eV_per_atom": 2.17, "band_gap_eV": 0.0, "states_at_fermi_level_per_eV_per_atom": 0.33, "unenhanced_sommerfeld_coefficient_mJ_per_K2_per_mol_of_atoms": 0.78, "density_g_per_cm3": 6.96, "volume_Å3_per_atom": 16.41, "magnetic_order": "none", "formation_energy_with_spin_orbit_eV_per_atom": -0.101, "band_gap_with_spin_orbit_eV": 0.0, "states_at_fermi_level_with_spin_orbit_per_eV_per_atom": 0.33, "dimensions_of_bonding": 3, "is_polar": false, "nearest_neighbours_Å": {"Zn–Zn": 2.57, "Mg–Zn": 2.75, "Hf–Zn": 2.87}, "neighbours": {"Mg": "10 Zn (2 at 2.75, 4 at 2.76 and 4 at 2.89 Å) and 2 Mg at 2.95 Å", "Hf": "12 Zn (4 at 2.87 and 8 at 3.02 Å) and 2 Hf at 2.95 Å", "Zn1": "5 Zn (2 at 2.57, 1 at 2.60 and 2 at 2.95 Å), 4 Mg at 2.76 Å and 2 Hf at 2.87 Å", "Zn2": "6 Zn at 2.57 to 2.95 Å, 3 Mg (1 at 2.75 and 2 at 2.89 Å) and 2 Hf at 3.02 Å"}, "lowest_mixture_of_other_formulas": [{"formula": "MgHfZn4", "space_group": "P6/mmm", "share_of_atoms": 0.667, "formation_energy_eV_per_atom": -0.239, "structure_is_by_analogy": true}, {"formula": "MgZn2", "space_group": "P6_3/mmc", "share_of_atoms": 0.333, "formation_energy_eV_per_atom": -0.165, "structure_is_from": "the Materials Project"}], "energy_above_that_mixture_meV_per_atom": 113}, "notes_on_the_results": {"notes": ["In a separate calculation of its elastic constants at 0 K, a strain lowered the structure's energy, so it came out mechanically unstable. These values are for it undistorted.", "No lower state came from starting with parallel or opposed spins."]}, "run_times": {"relaxation_and_ground_state": ["The learned potential PET-MAD, first guess at the structure, which DFT may not use (9 atoms): 11 s on 4 vCPUs (Intel Xeon).", "r²SCAN single point, 9 runs (9 atoms): from 14 s (225 k-points, light settings) to 29 s (640 k-points) on 4 vCPUs (Intel Xeon), summing to 2.9 min.", "r²SCAN single point, 4 runs (18 atoms, spin-polarised, light settings): from 9 s (120 k-points) to 31 s (160 k-points) on 16 vCPUs, summing to 87 s.", "r²SCAN relaxation (9 atoms, 320 k-points, 6 steps): 13 s on 16 vCPUs (Intel Xeon).", "r²SCAN single point with band energies (9 atoms, 320 k-points, bands at 267 k-points): 13 s on 16 vCPUs (Intel Xeon).", "r²SCAN single point with density of states (9 atoms, 144 k-points, 1,152-point k-mesh for the density of states): 7 s on 16 vCPUs (AMD EPYC).", "r²SCAN+SOC single point with density of states (9 atoms, 144 k-points, 1,152-point k-mesh for the density of states): 19 s on 16 vCPUs (AMD EPYC).", "Together these used 49 vCPU-minutes."]}}